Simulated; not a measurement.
{"formula": "Co2Ni3Pt3", "space_group": "Immm", "property": "orbital make-up of the electronic states", "method": {"name": "r²SCAN, with Löwdin's projections of the states", "program": "our DFT code", "known_error": "In our tests on 61 crystals, our DFT code and VASP agreed within 0.05 eV on a centre and 1 point on a share nine times in ten, but another choice of orbitals often changes a share by 10 to 60% of itself, and typically moves a centre by 0.1 eV, or by 0.3 for an early metal's d and 0.7 for a metal's p."}, "notes": ["Our DFT code projects the states on free atoms' orbitals, made orthogonal by Löwdin's method, and our own script averages over energy, so counts and shares are approximate.", "A shell's centre is the mean energy of the middle 80% of its filled states, over all its element's atoms, and its marks are the means around their 10% and 90% points. Its count includes its share of the bonds, so a formally empty shell has one too.", "Energies are from the Fermi level, and states are counted down to −12 eV. A shell may have gaps between its marks, so its centre is a mean and needn't be a level. Weight in a distant band can pull a mark far out, and the centre too.", "Densities of states are of both spins, and are converged to about 5%, except beside narrow peaks and in dips. Those at the Fermi level are averaged over about 0.1 eV, so beside a steep edge they take in its tail.", "The rest of the states lies in shells that aren't named, such as most elements' outer s, or in no orbital, as between the atoms. Most metals' empty p shells aren't projected on, so their neighbours' counts and shares take in part of that weight.", "These states are calculated without spin–orbit coupling, which would split Pt 5d.", "The remaining notes are on the crystal's structure and ground state.", "r²SCAN puts the magnetic metals Cr, Fe and Co too low in energy beside many of their compounds, so one that has been made can seem unstable, most of all where that element is among its competing phases.", "r²SCAN can give a metal moments that are too large, or that the real one lacks, and can choose the wrong order."], "values": {"filled_shells": {"Co 3d": {"electrons_per_atom": 7.7, "centre_eV": -2.85, "lower_mark_eV": -5.2, "upper_mark_eV": -0.7}, "Ni 3d": {"electrons_per_atom": 8.8, "centre_eV": -2.04, "lower_mark_eV": -4.4, "upper_mark_eV": -0.6}, "Pt 5d": {"electrons_per_atom": 9.0, "centre_eV": -3.84, "lower_mark_eV": -6.0, "upper_mark_eV": -1.0}}, "states_at_the_fermi_level_per_eV_per_atom": 0.86, "mean_states_per_eV_per_atom_in_ranges_from_the_fermi_level": {"−1.5 to 0 eV": 1.53, "−0.3 to 0 eV": 0.97, "0 to 0.3 eV": 0.79, "0 to 1.5 eV": 0.78}, "shares_at_the_fermi_level_percent": {"Ni 3d": 43, "Co 3d": 29, "Pt 5d": 19, "the rest": 9}, "states_at_the_fermi_level_per_eV_per_atom_of_its_element": {"Co 3d": 0.98, "Ni 3d": 0.98, "Pt 5d": 0.44}}, "structure": {"cell": {"a": 3.585, "b": 3.735, "c": 14.999}, "sites": [["Co", "4i", 0, 0, 0.2503], ["Ni", "2a", 0, 0, 0], ["Ni", "4j", 0.5, 0, 0.3694], ["Pt", "2c", 0.5, 0.5, 0], ["Pt", "4j", 0.5, 0, 0.1299]], "relaxed_in": "r²SCAN", "starting_structure": "a calculated one from the Alexandria database"}, "ground_state": {"method": "r²SCAN", "program": "our DFT code", "energy_above_hull_meV_per_atom": 11, "magnetic_order": "ferromagnetic"}, "notes_on_the_results": {"notes": ["Within 1.5 eV of the Fermi level the density of states, per eV and atom and averaged over about 0.1 eV, is highest (2.22) at the lower end of that range. Within 1.5 eV of the Fermi level it is lowest (0.30) at +1.45 eV."]}, "run_times": {"this_property": ["Our DFT code, r²SCAN single point with density of states (8 atoms, 10×10×10 k-mesh, 19×19×19 k-mesh for the density of states, spin-polarised): 1.9 min on 16 vCPUs (AMD EPYC)."]}}